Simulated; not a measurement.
{"formula": "Yb5Sn3", "space_group": "I4/mcm", "property": "Bader charges", "method": {"name": "r²SCAN, with Bader's analysis of the density", "program": "our DFT code", "known_error": "In our tests on over 100 crystals, our DFT code's and VASP's mean charges of an element differed by 0.01 e in the median, and by about 0.3 e at most, in perchlorates, where our DFT code's match a calculation with all the electrons."}, "notes": ["Sites are numbered by element in the order of the structure's list, and are given only where an element's atoms differ by 0.05 e or more.", "A Bader charge is not an oxidation state: in a salt it's usually smaller, and in an alloy it also counts how the atoms share the space.", "Our own script averages the atoms' charges, and gives any maximum of the density on a bond between two like atoms of a non-metal or metalloid to those atoms.", "Electrons between the atoms, as in an electride, count as an atom's unless the density has a maximum there.", "The values leave out spin–orbit coupling.", "The remaining notes are on the crystal's structure and ground state.", "r²SCAN binds trivalent Yb too weakly, by about 0.6 eV for each Yb atom beyond its usual error, and divalent YbCl₂ by 0.4, in our tests against measurement. It also puts Yb's filled 4f levels too high, which narrows the gap of a compound of divalent Yb or closes it."], "caution": "The crystal's structure or ground state is in some doubt; see the notes after the results.", "structure": {"cell": {"a": 7.998, "c": 14.762}, "sites": [["Yb", "4c", 0, 0, 0], ["Yb", "16l", 0.1688, 0.6688, 0.148], ["Sn", "4a", 0, 0, 0.25], ["Sn", "8h", 0.3714, 0.8714, 0]], "relaxed_in": "r²SCAN", "starting_structure": "a calculated one from the Materials Project"}, "values": {"mean_charges_e": {"Yb": 1.18, "Sn": -1.96}, "charges_of_unlike_sites_e": {"Yb1": 1.27, "Yb2": 1.16, "Sn1": -2.32, "Sn2": -1.79}, "mean_basin_volumes_Å3": {"Yb": 21.3, "Sn": 43.0}, "electrons_outside_the_atoms_per_formula_unit": 0.02}, "ground_state": {"method": "r²SCAN", "program": "our DFT code", "energy_above_hull_meV_per_atom": 11, "magnetic_order": "ferrimagnetic", "kind_of_order_is_decided_in_this_method": false}, "notes_on_the_results": {"notes": ["The density has maxima away from the nuclei, whose 0.02 electrons per formula unit belong to no atom.", "The remaining notes are on the crystal's structure and ground state.", "One structure of this formula that might lie lower, Yb₅Sn₃ (from the Materials Project, space group P6_3/mcm, with 16 atoms in its primitive cell), went uncalculated, so the energy above the hull may be too low.", "The magnetic order is undecided, since the lowest states are too close to rank with confidence. DFT often gives a metal weak moments that the real one lacks, so this one's may not be real.", "Spin–orbit coupling takes the ground state's density of states at the Fermi level from 1.71 to 5.76 per eV per atom. So large a change may come from a sharp peak, and is then unreliable.", "Spin–orbit coupling takes the ground state's largest spin moment from 0.13 to 0.09 μB."]}, "run_times": {"this_property": ["Our DFT code, r²SCAN single point with Bader charges (16 atoms, 256 k-points, spin-polarised): 6.7 min on 32 vCPUs (AMD EPYC)."]}}